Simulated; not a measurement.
{"formula": "Ca4N2S", "space_group": "Cmcm", "property": "relaxed structure and formation energy", "method": {"name": "r²SCAN", "program": "dft", "known_error": "On compounds other than oxides and halides in our tests, it missed measured formation enthalpies by 0.06 eV per atom and volumes by 1.6% on average. Its competing phases and elements may have used any of our builds. Put on one zero, their energies agreed within 0.13 meV per atom in nine of ten, but about one magnetic run in fifty ended in another state."}, "notes": ["A learned potential took the relaxation's first steps, and DFT finished it. No distortion of lower symmetry was looked for, except any that an order of spins or orbitals brings, so the crystal may be unstable against one.", "The hull is built from a list of measured and predicted phases of these elements, in the same method. Most of those were relaxed by a learned potential and then loosely by DFT, which in a few left the potential's cell as it was.", "A label such as Ca1 counts that element's sites, in the structure's order.", "The formation energy is relative to fcc Ca, N₂ molecules and orthorhombic S₈.", "Our list of phases has no other structure of this formula, so none was compared.", "The gap in r²SCAN is typically 20 to 30% too narrow, by our tests."], "values": {"formation_energy_eV_per_atom": -1.366, "energy_above_hull_meV_per_atom": 17, "cohesive_energy_eV_per_atom": 4.35, "band_gap_eV": 1.37, "gap_is_direct": false, "least_direct_gap_eV": 1.54, "density_g_per_cm3": 2.76, "volume_Å3_per_atom": 18.92, "magnetic_order": "none", "dimensions_of_bonding": 3, "is_polar": false, "nearest_neighbours_Å": {"Ca–N": 2.37, "Ca–S": 2.73}, "neighbours": {"Ca1": "4 N at 2.60 Å and 2 S at 3.27 Å [CaN₄S₂ octahedron]", "Ca2": "2 N at 2.37 Å (132° apart) and 2 S at 2.73 Å [CaN₂S₂, with angles of 84, 108 and 132°]", "Ca3": "3 N (1 at 2.39 and 2 at 2.44 Å) and 2 S at 2.95 Å [CaN₃S₂ square pyramid]", "N": "6 Ca at 2.37 to 2.60 Å", "S": "8 Ca (2 at 2.73, 4 at 2.95 and 2 at 3.27 Å)"}, "shortest_distances_of_other_pairs_Å": {"Ca–Ca": 3.1}, "lowest_mixture_of_other_formulas": [{"formula": "Ca3N2", "space_group": "Ia-3", "share_of_atoms": 0.714, "formation_energy_eV_per_atom": -0.953, "structure_is_from": "the Materials Project"}, {"formula": "CaS", "space_group": "Fm-3m", "share_of_atoms": 0.286, "formation_energy_eV_per_atom": -2.461, "structure_is_from": "the Materials Project"}], "energy_above_that_mixture_meV_per_atom": 17}, "structure": {"cell": {"a": 3.667, "b": 12.106, "c": 11.931}, "sites": [["Ca", "4a", 0, 0, 0], ["Ca", "4c", 0, 0.4439, 0.25], ["Ca", "8f", 0, 0.2642, 0.604], ["N", "8f", 0, 0.3639, 0.069], ["S", "4c", 0, 0.1111, 0.25]], "relaxed_in": "r²SCAN", "before_relaxation": {"source": "a calculated one from the Alexandria database", "space_group": "Cmcm", "cell": {"a": 3.682, "b": 12.171, "c": 12.025}, "sites": [["Ca", "4a", 0, 0, 0], ["Ca", "4c", 0, 0.4442, 0.25], ["Ca", "8f", 0, 0.2643, 0.6041], ["N", "8f", 0, 0.3641, 0.0689], ["S", "4c", 0, 0.1112, 0.25]]}}, "notes_on_the_results": {"notes": ["Through its 4 N and 2 S, Ca1 shares edges with 12 Ca, and corners with 10 Ca (Ca–N/S–Ca 131 to 171°). Through its 2 N and 2 S, Ca2 shares edges with 6 Ca, and corners with 12 Ca (Ca–N/S–Ca 84 to 174°). Through its 3 N and 2 S, Ca3 shares edges with 9 Ca, and corners with 11 Ca (Ca–N/S–Ca 96 to 174°).", "The relaxed crystal is itself among the listed phases, one from Alexandria.", "No moments survive from a start with parallel spins.", "The band gap is indirect, from the zone-boundary point k = (0, 1, 0) to Γ. The least direct gap lies at Γ. Here k is in the reciprocal axes of the conventional cell."]}, "run_times": {"relaxation_and_ground_state": ["The learned potential PET-MAD, first guess at the structure, which DFT may not use (14 atoms): 11 s on 4 vCPUs (Intel Xeon).", "r²SCAN single point, 2 runs (14 atoms): 12 s (48 k-points, spin-polarised) and 22 s (180 k-points) on 4 vCPUs (AMD EPYC).", "r²SCAN relaxation (14 atoms, 48 k-points, 5 steps): 16 s on 4 vCPUs (AMD EPYC).", "r²SCAN single point with band energies, 2 runs (14 atoms, 48 k-points): 11 s (bands at 8 k-points) and 21 s (bands at 50 k-points) on 4 vCPUs (AMD EPYC).", "Together these used 6.2 vCPU-minutes."]}}